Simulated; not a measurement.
{"fragment": "H", "formula": "H", "covered_by": "H*, 8 in the cell, or 5.0 a nm²", "face": "Ru(0001)", "about": "Part of a network of reactions for the thermal atomic layer deposition of Ru on itself. The slab was cut from the crystal at rev-vdW-DF2's lattice (a = 2.711, c = 4.276 Å), and is 6.4 Å thick, with its lowest 50% of atoms held. In rev-vdW-DF2's tests of this slab with Cl, CO and an adatom, a finer k-mesh than the energies' moved an energy of adsorption by up to 0.01 eV (0.5%), a wider cell (where the site was the same) by 0.01 eV (0.6%), and more held layers by 0.07 eV (3.3%), where the percentages are of those energies' mean size.", "method": "Plane-wave PAW DFT in our DFT code. rev-vdW-DF2 made the structures and vibrations, from starts that learned potentials proposed, and r²SCAN+rVV10, optB88-vdW and RPBE are single points on those structures. optB88-vdW is close kin to rev-vdW-DF2, so their agreement shows little. RPBE has no dispersion, so it binds large fragments too weakly, to the slab and to each other. A star marks what is adsorbed. Energies are electronic, with no zero-point energy unless they say so. PET-MAD ran with D3 dispersion. The slab is Ru100, with its lowest 50 atoms held, in a cell of 1.59 nm² by 20 Å, with a dipole correction. Its k-mesh is 2×2 shifted for structures and 3×3 shifted for energies, which are extrapolated from a Gaussian smearing of 0.2 eV. Each energy had a search for lower electronic states. rev-vdW-DF2's also tested for a magnet, and the other methods have spin only where it found one. In a bond or a structure the slab's atoms are marked (s) and the layer's (l), and z is from the slab's highest atom under the layer alone. Atoms count as bonded within 1.22 times the sum of their covalent radii plus 0.1 Å, and hollows of different stacking aren't told apart. Wavenumbers are with the slab held still, so by the reduced mass the stretch of a bond to one of its atoms is too low, by up to about half where that atom is much the lighter. The layer is held still too, so the stretch of a heavy atom's bond to one of its light atoms can be several times too low. The layer's copies are spectators, and whatever the equation names is added to them. Every structure has that same count, which stay whole on the slab but are arranged anew, and its energy is taken against the layer alone, as its own search arranged it, which needn't be the lowest way. What is added can squeeze the spectators into the rest of a small cell, which can cost more than on a wide face at this coverage. Only a metal atom that is added, bare or in a complex, may bond to spectators, and not if one of its ligands is their like. Any other bond to one counts as another species, and so as another step. Whether such a layer would form, or last at a process's temperature, isn't tested here.", "the_layer_alone_in_rev-vdW-DF2": {"copies_by_their_bonds": {"H to 3 Ru": 8}}, "known_errors": ["Against 9 binding energies of H, O and small molecules on Ru, Rh and Ir, derived from measurements, the mean absolute error was 0.33 eV (29% of the mean size) in rev-vdW-DF2, 0.49 (43%) in r²SCAN+rVV10, 0.33 (29%) in optB88-vdW and 0.29 (25%) in RPBE. In rev-vdW-DF2, all of them were too strong. RPBE's error is mostly that of NH₃ and two alkanes, which it binds too weakly or not at all. In rev-vdW-DF2, 7 differences between them of over 0.2 eV (0.61 on average) were 25% off, and 100% had the right sign. So rev-vdW-DF2 missed our pass mark (0.2 eV and 25%, with differences under 50% off and 85% right in sign). Trends between faces are barely tested. No measured case had a halogen, a precursor or a large ligand, or was on Mo or a compound.", "That check is of clean faces. Among spectators only two values were checked, water's binding among O on Ru and CO's barrier to burning among O on Rh (with 0.44 of a layer, against the measured 0.5), and the mean absolute error was 0.18 eV (20% of the mean size) in rev-vdW-DF2, 0.33 (37%) in r²SCAN+rVV10, 0.18 (21%) in optB88-vdW and 0.27 (30%) in RPBE. These are too few for a pass.", "A lower arrangement may exist. A fragment that is no step's reactant has seldom had such a start.", "Of 161 random states and tops on covered faces, a search twice as long from another seed found one lower by over 0.1 eV for 29 (18%), by 1.12 eV at most, and only a higher one for 25. It found one for 1 of the 2 that had none.", "In 14 random cases with no spin in the narrower cells, VASP's r²SCAN+rVV10 gave the saddles' heights over their two ends within 0.008 eV of this program's on average (1.0% of their mean size), and 0.04 eV at worst."], "search": "The learned potential PET-MAD relaxed 56 starts, and then 32 changes to the lowest. Another learned potential relaxed the lowest again. DFT relaxed 5 of the proposed structures.", "reaction": "0.5 H2(g) → H*", "its_energy_eV": {"covered": {"rev-vdW-DF2": -0.58, "r²SCAN+rVV10": -0.68, "optB88-vdW": -0.53, "RPBE": -0.44, "range": "0.24 eV, 43% of their mean size (0.15 eV without RPBE)", "signs": "agree"}, "clean": {"rev-vdW-DF2": -0.62, "r²SCAN+rVV10": -0.73, "optB88-vdW": -0.56, "RPBE": -0.47}}, "rise_from_the_clean_face_eV": {"rev-vdW-DF2": 0.04, "r²SCAN+rVV10": 0.05, "optB88-vdW": 0.03, "RPBE": 0.03, "range": "0.02 eV, of values near zero (0.02 eV without RPBE)", "signs": "too near zero to tell"}, "in_rev-vdW-DF2": {"bonded": "H to 3 Ru", "bonded_on_the_clean_face": "H to 3 Ru", "bonds_to_the_slab_Å": {"H1–Ru(s)": [1.88, 1.91, 1.92]}, "bader_charge_e": -0.25, "work_function_eV": {"the_layer_alone": 5.3, "with_it": 5.3}, "wavenumbers_cm-1": "744 833 1117", "to_the_nearest_spectators_Å": ["H1–H(l) 2.78", "H1–H(l) 2.79", "H1–H(l) 4.65"], "structure_Å": "H1 0.00 0.00 1.05; Ru(s) 1.39 0.81 0.00; Ru(s) 0.00 -1.54 -0.03; Ru(s) -1.38 0.80 0.00; H(l) 1.39 2.41 1.04; H(l) -1.37 2.43 1.04; H(l) -0.01 -4.65 1.05"}, "notes": ["Some of the clean face's values are from a cell of another width."], "run_times": ["a search for a fragment's layers with the learned potential PET-MAD (138 atoms): 2,236 s on 16 vCPUs (AMD EPYC).", "anneals by molecular dynamics, and relaxations with a learned potential, and not DFT (108 atoms): 97 s on one shared H100.", "relaxations with a learned potential, and not DFT, 2 runs (108 to 109 atoms): 1 s each on one shared H100.", "rev-vdW-DF2 relaxation of a slab in our DFT code, 9 runs (108 to 109 atoms): 57 to 82 s each on 16 vCPUs (AMD EPYC).", "rev-vdW-DF2 single point on a slab in our DFT code, with a search for lower electronic states, 4 runs (108 to 109 atoms): 33 to 505 s each on 16 vCPUs (AMD EPYC).", "a search for a fragment's poses with the learned potential PET-MAD (101 atoms): 45 s on 16 vCPUs (AMD EPYC).", "a search for a fragment's poses among spectators with the learned potential PET-MAD (109 atoms): 126 s on 16 vCPUs (AMD EPYC).", "r²SCAN+rVV10 single point on a slab in our DFT code, with a search for lower electronic states, 2 runs (108 to 109 atoms): 219 to 220 s each on 16 vCPUs (AMD EPYC).", "optB88-vdW single point on a slab in our DFT code, with a search for lower electronic states, 2 runs (108 to 109 atoms): 57 to 94 s each on 16 vCPUs (AMD EPYC).", "RPBE single point on a slab in our DFT code, with a search for lower electronic states, 2 runs (108 to 109 atoms): 55 to 68 s each on 16 vCPUs (AMD EPYC).", "rev-vdW-DF2 force constants of an adsorbate by finite differences in our DFT code (109 atoms): 145 s on 16 vCPUs (AMD EPYC)."]}